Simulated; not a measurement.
{"step": "MoI4* + Al* → MoI3* + AlI*", "covered_by": "Al*, 16 in the cell, or 14.3 a nm²", "face": "Mo(110)", "about": "Part of a network of reactions for the thermal atomic layer deposition of Mo on itself. The slab was cut from the crystal at rev-vdW-DF2's lattice (a = 3.149 Å), and is 6.7 Å thick, with its lowest 50% of atoms held. In rev-vdW-DF2's tests of this slab with Cl, CO and an adatom, a finer k-mesh than the energies' moved an energy of adsorption by up to 0.03 eV (1.5%), a wider cell (where the site was the same) by 0.02 eV (0.8%), and more held layers by 0.02 eV (0.9%), where the percentages are of those energies' mean size. ", "method": "Plane-wave PAW DFT in our DFT code. rev-vdW-DF2 made the structures and vibrations, from starts that learned potentials proposed, and r²SCAN+rVV10, optB88-vdW and RPBE are single points on those structures. optB88-vdW is close kin to rev-vdW-DF2, so their agreement shows little. RPBE has no dispersion, so it binds large fragments too weakly, to the slab and to each other. A star marks what is adsorbed. Energies are electronic, with no zero-point energy unless they say so. PET-MAD ran with D3 dispersion. The slab is Mo64, with its lowest 32 atoms held, in a cell of 1.12 nm² by 27.5 Å, with a dipole correction. Its k-mesh is 2×2 shifted for structures and 3×3 for energies, which are extrapolated from a Gaussian smearing of 0.2 eV. Each energy had a search for lower electronic states. rev-vdW-DF2's also tested for a magnet, and the other methods have spin only where it found one. In a bond or a structure the slab's atoms are marked (s) and the layer's (l), and z is from the slab's highest atom under the layer alone. Atoms count as bonded within 1.22 times the sum of their covalent radii plus 0.1 Å, and hollows of different stacking aren't told apart. Wavenumbers are with the slab held still, so by the reduced mass the stretch of a bond to one of its atoms is too low, by up to about half where that atom is much the lighter. The layer is held still too, so the stretch of a heavy atom's bond to one of its light atoms can be several times too low. The layer serves as the surface. Its atoms stay near their places in the lowest arrangement found in which all touch the slab, and none of the slab's moves by over about 1.8 Å. Each energy is taken against that layer alone. Whatever the equation names is added to the whole layer. Whether such a layer would form, or last at a process's temperature, isn't tested here. Each reactant and product is at its lowest found, in a cell of its own with the whole layer.", "the_layer_alone_in_rev-vdW-DF2": {"copies_by_their_bonds": {"Al to 3 Mo": 16}, "contacts_of_bonding_length_between_copies": {"Al–Al": 48}}, "search": "The learned potential PET-MAD began 18 scans and 40 guesses with the bonds half made, and refined the lowest. DFT tried 3 of its lowest paths, and a lower one may exist. Moves between sites are taken to be faster than the step.", "known_errors": ["Against 15 barriers of small molecules on Ru, Rh, Ir and NiAl, derived from measurements (three are those of functionals that match molecular beams, one of them RPBE), the mean absolute error was 0.41 eV (46% of the mean size) in rev-vdW-DF2, 0.50 (55%) in r²SCAN+rVV10, 0.35 (39%) in optB88-vdW and 0.16 (18%) in RPBE. On average rev-vdW-DF2 put the 7 from the gas 0.56 eV (77%) too low, the 5 splittings on the surface 0.29 eV (31%) too low and the 3 recombinations 0.28 eV (22%) too high. In rev-vdW-DF2, 29 differences between them of over 0.2 eV (0.87 on average) were 58% off, and 86% had the right sign. So rev-vdW-DF2 missed our pass mark (0.2 eV and 25%, with differences under 50% off and 85% right in sign). RPBE met it. Trends between faces are barely tested. No measured case had a halogen, a precursor or a large ligand, or was on Mo or a silicide.", "In all 26 whole reactions that were checked against tabulated enthalpies (of metal halides, carbonyls and RuO₄), all four methods put the way from the gaseous precursor to the film too far uphill, by a mean 1.6 to 1.9 eV a molecule (47% to 57% of the mean size). Their spread doesn't show this error, and how it's shared among the steps is unknown.", "That check is of clean faces. Among spectators only two values were checked, water's binding among O on Ru and CO's barrier to burning among O on Rh (with 0.44 of a layer, against the measured 0.5), and the mean absolute error was 0.18 eV (20% of the mean size) in rev-vdW-DF2, 0.33 (37%) in r²SCAN+rVV10, 0.18 (21%) in optB88-vdW and 0.27 (30%) in RPBE. These are too few for a pass.", "A lower arrangement may exist. A fragment that is no step's reactant has seldom had such a start.", "Of 161 random states and tops on covered faces, a search twice as long from another seed found one lower by over 0.1 eV for 29 (18%), by 1.12 eV at most, and only a higher one for 25. It found one for 1 of the 2 that had none.", "In 14 random cases with no spin in the narrower cells, VASP's r²SCAN+rVV10 gave the saddles' heights over their two ends within 0.008 eV of this program's on average (1.0% of their mean size), and 0.04 eV at worst."], "outcome": "The top is a saddle that was converged on DFT's forces, with a negative curvature along its mode. DFT relaxations from its two sides gave the structures before and after it. Those could stop at 0.05 eV/Å, so either may be a shelf and no true minimum.", "top_above_the_reactants_eV": {"covered": {"rev-vdW-DF2": 0.64, "r²SCAN+rVV10": 0.75, "optB88-vdW": 0.55, "RPBE": 0.54, "range": "0.21 eV, 34% of their mean size (0.20 eV without RPBE)"}}, "rates": {"about": "By transition-state theory, at kT/h over the highest in free energy of the top and the two sides, with no tunnelling, diffusion or count of equivalent paths. Where two fragments meet, a constant is per site, and is to be multiplied by both coverages. The adsorbate's atoms vibrate harmonically on a rigid slab, with imaginary modes and those under 50 cm⁻¹ raised to that, which understates the entropy of what is loosely bound. They leave out the layer's own vibrations and the entropy of its arrangements. The products apart have no energy here, so no rise to them is counted.", "°C": [200, 300, 400], "forward": {"rev-vdW-DF2_zero_point_change_to_the_top_eV": -0.01, "rev-vdW-DF2_prefactor_over_the_top_at_300_°C_per_s": "3.6e+12", "log10_rate_constant_per_s": {"rev-vdW-DF2": [5.9, 7.0, 7.9], "r²SCAN+rVV10": [4.6, 6.0, 7.0], "optB88-vdW": [6.8, 7.8, 8.5], "RPBE": [6.9, 7.9, 8.6], "range": [2.3, 1.9, 1.6], "range_without_RPBE": [2.2, 1.8, 1.5]}}}, "in_rev-vdW-DF2": {"apart": {"MoI4*": "Mo to 4 Al; I to 1 Al (×4)", "Al*": "Al to 4 Al"}, "along_the_path": {"before": {"eV_against_the_top_on_the_structures_mesh": -0.24, "parting_Mo1–I2_Å": 2.74, "forming_I2–Al6_Å": 3.64, "bonded": "Mo to 4 Al; I to 2 Al (×2); I to 1 Al; Al to 4 Al"}, "top": {"eV_against_the_top_on_the_structures_mesh": 0.0, "parting_Mo1–I2_Å": 3.53, "forming_I2–Al6_Å": 2.7, "bonded": "Mo to 4 Al; I to 1 Al (×3); Al to 4 Al"}, "after": {"eV_against_the_top_on_the_structures_mesh": -0.44, "parting_Mo1–I2_Å": 6.13, "forming_I2–Al6_Å": 2.51, "bonded": "Mo to 4 Al; I to 2 Al (×2); I to 1 Al; Al to 4 Al"}}, "at_the_top": {"bonds_to_the_slab_Å": {"Mo1–Al(l)": [2.58, 2.6, 2.75, 2.89], "I3–Al(l)": [2.97], "I4–Al(l)": [2.93], "I5–Al(l)": [3.02], "Al6–Al(l)": [2.54, 2.7, 2.71, 2.76]}, "own_bonds_Å": {"Mo1–I3": 2.84, "Mo1–I4": 2.82, "Mo1–I5": 2.83, "I2–Al6": 2.7}, "bader_charge_e": -2.21, "bader_charges_e": {"Mo1": -0.69, "I2": -0.62, "I3": -0.49, "I4": -0.48, "I5": -0.46, "Al6": 0.53}, "work_function_eV": {"the_layer_alone": 4.59, "with_it": 4.74}, "wavenumbers_cm-1": "43i 21 26 36 47 56 65 68 74 79 84 100 155 156 169 190 228 281", "structure_Å": "Mo1 0.00 0.00 4.12; I2 0.24 -3.10 5.79; I3 2.69 0.54 4.85; I4 -2.66 -0.62 4.83; I5 -0.40 2.69 4.91; Al6 -0.60 -5.01 4.08; Al(l) 1.78 -1.29 2.24; Al(l) -0.84 -1.35 2.08; Al(l) -1.62 1.21 2.26; Al(l) 1.04 1.29 2.11; Al(l) 3.87 1.23 2.21; Al(l) -3.55 -1.53 2.19; Al(l) 0.13 3.93 2.21; Al(l) -1.74 -6.70 2.31; Al(l) -2.39 -4.03 2.30; Al(l) 0.33 -3.75 2.08; Al(l) 0.95 -6.37 2.25"}}, "notes": ["The equation's Al* is a further atom on the whole layer, which is often bound more weakly than the layer's own, and its coverage isn't the layer's. Handing the same piece to the layer's own atoms is another step, the plain splitting."], "run_times": ["a search for a fragment's layers with the learned potential PET-MAD (82 atoms): 610 s on 16 vCPUs (AMD EPYC).", "anneals by molecular dynamics, and relaxations with a learned potential, and not DFT (80 atoms): 119 s on one shared H100.", "relaxations with a learned potential, and not DFT (80 atoms): 1 s on one shared H100.", "rev-vdW-DF2 relaxation of a slab in our DFT code, 3 runs (80 atoms): 33 to 99 s each on 16 vCPUs (AMD EPYC, Intel Xeon).", "rev-vdW-DF2 single point on a slab in our DFT code, with a search for lower electronic states, 4 runs (80 to 86 atoms): 63 to 665 s each on 16 vCPUs (AMD EPYC, Intel Xeon).", "a search for a fragment's poses with the learned potential PET-MAD (85 atoms): 834 s on 16 vCPUs (AMD EPYC).", "a search for a step's saddles with the learned potential PET-MAD (86 atoms): 791 s on 16 vCPUs (AMD EPYC).", "rev-vdW-DF2 search for a saddle and its ends in our DFT code, with the learned potential PET-MAD choosing the steps (86 atoms): 4,539 s on 16 vCPUs (Intel Xeon).", "r²SCAN+rVV10 single point on a slab in our DFT code, with a search for lower electronic states, 2 runs (80 to 86 atoms): 223 to 371 s each on 16 vCPUs (AMD EPYC, Intel Xeon).", "optB88-vdW single point on a slab in our DFT code, with a search for lower electronic states, 2 runs (80 to 86 atoms): 86 to 91 s each on 16 vCPUs (AMD EPYC, Intel Xeon).", "RPBE single point on a slab in our DFT code, with a search for lower electronic states, 2 runs (80 to 86 atoms): 42 to 75 s each on 16 vCPUs (AMD EPYC, Intel Xeon).", "rev-vdW-DF2 force constants of an adsorbate by finite differences in our DFT code (86 atoms): 1,128 s on 16 vCPUs (AMD EPYC)."]}